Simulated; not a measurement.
{"formula": "Ca3PbO", "space_group": "Pm-3m", "property": "refractive index and optical absorption", "method": {"name": "r²SCAN by independent particles, moved to HSE06's gap, without excitons, local fields, phonons or spin–orbit coupling", "program": "dft", "known_error": "In our test on PbTe, whose gap spin–orbit coupling nearly closes, this method falsely made it a solar cell of 28% efficiency."}, "notes": ["The remaining notes are on the crystal's structure and ground state.", "Without spin–orbit coupling, the gap in r²SCAN of a compound of Pb, Bi or Po can be far wider than the real one, as it is in PbTe and Bi₂Te₃.", "With spin–orbit coupling a gap in r²SCAN is usually too narrow, so it needn't be nearer the real one than the gap without."], "caution": "Some of these results are doubtful; see the notes after them.", "values": {"refractive_index_at_long_wavelengths": 4.0, "electronic_permittivity": 16.0, "refractive_index_at_589_nm": 3.4, "abbe_number": null, "onset_of_direct_absorption_at_1_per_μm_eV": 0.41, "onset_above_band_gap_eV": 0.0, "onset_of_direct_absorption_at_10_per_μm_eV": 1.1, "direct_absorption_at_589_nm_per_μm": 28, "efficiency_of_an_ideal_solar_cell_0.5_μm_thick_by_direct_absorption_percent": 9.9}, "structure": {"cell": {"a": 4.837}, "sites": [["Ca", "3c", 0, 0.5, 0.5], ["Pb", "1a", 0, 0, 0], ["O", "1b", 0.5, 0.5, 0.5]], "relaxed_in": "r²SCAN", "starting_structure": "a measured one from the Crystallography Open Database"}, "ground_state": {"method": "r²SCAN", "program": "dft", "energy_above_hull_meV_per_atom": 0, "magnetic_order": "none"}, "notes_on_the_results": {"notes": ["Spin–orbit coupling takes much of HSE06's gap, so this spectrum, which lacks it, may be far from the real one.", "Every transition is moved up by 0.22 eV, which makes the least direct gap 0.41 eV, as in HSE06. That is also its band gap.", "The transition across r²SCAN's least direct gap, at Γ, is allowed: its Kane energy 2|p|²/m is 4.80 eV, as a mean over polarisations. Several states lie at each end, and the Kane energy is summed over those at one end.", "Up to 7 eV, the mean ε₂, smoothed, has peaks of 10 at 2.5 eV, 15 at 3.6 eV, 12 at 4.5 eV and 4.2 at 6.8 eV.", "Light of 589 nm lies above the direct gap, so the index there is the real part of a complex one, which we haven't tested and which can change fast with the wavelength. The index doesn't rise from 656 nm to 486, where it is 3.45 and 3.13, so it has no Abbe number.", "Sunlight (AM1.5G) offers 66.9 mA/cm² above the band gap of 0.41 eV, of which a film 500 nm thick on a mirror, with no reflection at its front, absorbs 66.8. With only the radiative loss of a perfect absorber with that gap, a film's efficiency would be 9.9%. That is as uncertain as the absorption near the edge.", "The shift exceeds the gap that it corrects, so the strength of the absorption near the edge is uncertain.", "Spin–orbit coupling, which is left out, leaves little or no band gap, and may move the onsets too. A solar cell's efficiency could be far from this one.", "The onsets share the error of HSE06's gap. In our tests on 27 semiconductors to which it gave under 1 eV, HSE06 missed the measured gap by 0.2 eV on average."]}, "run_times": {"this_property": ["HSE06 single point (5 atoms, 128 k-points): 9 s on 16 vCPUs (AMD EPYC).", "HSE06 single point with band energies (5 atoms, 128 k-points, bands at 2 k-points): 13 s on 16 vCPUs (AMD EPYC).", "r²SCAN single point with independent-particle optics, 2 runs (5 atoms, 250 k-points): 6 s (1 k-point for the optics, 22 empty bands) and 2.4 min (37 empty bands) on 4 vCPUs (AMD EPYC).", "Together these used 16 vCPU-minutes."]}}